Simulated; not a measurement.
{"material": "ZrPt₃ on Ge(110)", "family": "metallic compounds on silicon and germanium", "design": {"semiconductor": "Ge", "face": "(110)", "contact": "ZrPt3"}, "name": "ZrPt₃ on Ge(110)", "semiconductor": "Ge", "semiconductor_face": "(110)", "contact": "ZrPt3", "contact_structure": "relaxed from COD 1522858", "contact_space_group": "Pm-3m", "spin": "none, so any magnetic order is left out", "terminating_element": null, "segregated_element": null, "method": "Periodic cells of alternating semiconductor and contact, each with two interfaces and its own orientation of the contact, which takes the strain. The learned potential PET-MAD chose each cell's endings and arrangement. Our DFT code then relaxed all but the semiconductor's middle in r²SCAN (PAW, 480 eV). A barrier joins r²SCAN's Fermi level to the bulk's HSE06 band edges through the electrostatic potential in that middle, with spin–orbit coupling in the valence edge. It and the interface energy are means of the cell's two interfaces. The interface energy is against the bulk semiconductor and the strained contact, whose strain energy is the learned potential's, at the chemical potentials given, which are in the middle of any range that is left free, and against the pure element for any added atoms. That with no reservoir has each cell at the potentials that favour it least, of those that the two crystals allow. A relaxation has settled once its forces are under 0.12 eV/Å and the next step promises under 0.03 eV, or once they are under 0.35 eV/Å and two steps have gained under 0.03 eV.", "check_against_measurements": {"summary": "This method failed its comparison with measurements on such contacts. Against published barriers of 12 compound contacts on Si and Ge, half of them sputtered nitrides and most with one reading, it was 0.30 eV off (root mean square). The difference between two contacts was 0.36 eV off, which is worse than the 0.26 eV of predicting none, and had the right sign in only 7 of 18 pairs that differ by 0.2 eV or more. Three of the nitrides, including the worst miss, had an amorphous layer at the interface, which the calculation lacks, but it fails without them too. SiGe and interface energies are unchecked. So these values are this method's, and aren't known to be a real contact's.", "properties": {}}, "known_limit": "In the comparison with measurements, six of the seven contacts on Ge whose electron barriers were calculated under 0.35 eV measure 0.49 to 0.60 eV. So a low calculated electron barrier on Ge, or a high one for holes, is probably not a real contact's.", "notes": ["every interface is clean and at 0 K; the search lets the outer 3 to 4 Å of each crystal mix, which for a reactive metal can take up most or all of the contact, as that may be only 11 Å thick", "the search is short and can miss the lowest arrangement, and the barriers have no image lowering or band bending", "the k-mesh is shifted to leave out the zone's centre, so states at a band's very edge aren't sampled; a negative barrier means that the Fermi level lies in the band, and its size is rough", "VASP supplied the band edges' small steps from the k-mesh to the true extrema, and the spin–orbit shift"], "caution": "Some of these results are doubtful; see the notes after them.", "electron_barrier_eV": 0.54, "hole_barrier_eV": 0.11, "hse06_band_gap_eV": 0.65, "interface_energy_J_per_m2": 0.61, "interface_energy_with_no_reservoir_J_per_m2": 1.11, "values_are": "means over the cells", "cells_without_a_result": 0, "barrier_standard_error_eV": 0.09, "barrier_standard_error_is": "from these cells' scatter", "chemical_potentials_against_the_elements_eV": {"Ge": 0.0, "Zr": -2.22, "Pt": -0.74}, "cells": [{"contact_face": "(110)", "contact_strains_percent": [-0.2, -0.2], "area_angstrom2": 45.6, "formula": "Ge56Pt27Zr8", "electron_barrier_eV": 0.63, "hole_barrier_eV": 0.02, "interface_energy_J_per_m2": 0.54, "rough_electron_barriers_at_the_semiconductors_upper_and_lower_faces_from_the_field_in_its_middle_eV": [0.49, 0.77], "k_mesh": [4, 4, 1], "largest_force_eV_per_angstrom": 0.089, "relaxation_settled": true, "thickest_mixed_layer_angstrom": 1.5, "contact_atoms": 35, "contact_atoms_over_3.6_angstrom_from_the_semiconductors": 16, "structure_from_the_learned_potential": {"lattice_angstrom": [[4.013, 5.676, 0.0], [-4.013, 5.676, 0.0], [2.012, 1.035, 40.543]], "species": ["Pt", "Pt", "Pt", "Pt", "Zr", "Zr", "Pt", "Pt", "Ge", "Pt", "Ge", "Pt", "Pt", "Ge", "Ge", "Ge", "Ge", "Ge", "Ge", "Ge", "Ge", "Ge", "Ge", "Ge", "Ge", "Ge", "Ge", "Ge", "Ge", "Ge", "Ge", "Ge", "Ge", "Ge", "Ge", "Ge", "Ge", "Ge", "Ge", "Ge", "Ge", "Ge", "Ge", "Ge", "Ge", "Ge", "Ge", "Ge", "Ge", "Ge", "Ge", "Ge", "Ge", "Ge", "Ge", "Ge", "Ge", "Ge", "Ge", "Ge", "Ge", "Ge", "Ge", "Ge", "Ge", "Ge", "Ge", "Pt", "Pt", "Pt", "Pt", "Zr", "Zr", "Pt", "Pt", "Pt", "Pt", "Pt", "Pt", "Pt", "Pt", "Zr", "Zr", "Pt", "Pt", "Pt", "Pt", "Pt", "Pt", "Zr", "Zr"], "cartesian_positions_angstrom": [[2.001, 5.065, -18.177], [-2.009, 7.843, -18.179], [-2.011, 5.073, -18.127], [2.003, 7.841, -18.117], [-0.002, 0.785, -16.681], [-0.004, 6.461, -16.683], [0.052, 9.269, -16.702], [-0.057, 3.59, -16.698], [-2.006, 8.377, -15.628], [2.005, 5.067, -15.376], [-2.01, 4.362, -15.386], [2.012, 7.725, -14.522], [-2.006, 6.515, -14.13], [0.367, 6.002, -13.734], [3.651, 5.993, -13.731], [-2.0, 3.019, -12.248], [-2.006, 8.265, -12.208], [0.15, 4.25, -11.988], [-0.142, 9.918, -11.987], [2.01, 7.184, -10.166], [-2.006, 7.039, -10.061], [0.051, 5.678, -10.006], [3.965, 5.674, -10.006], [2.009, 8.51, -8.069], [-2.006, 8.481, -8.05], [0.016, 4.249, -8.015], [-0.013, 9.923, -8.014], [-2.007, 7.095, -6.02], [2.007, 7.095, -6.02], [-4.013, 5.676, -6.02], [0.0, 5.676, -6.02], [0.0, 9.932, -4.013], [0.0, 4.257, -4.013], [-2.007, 8.514, -4.013], [-2.007, 2.838, -4.013], [-2.007, 7.095, -2.007], [2.007, 7.095, -2.007], [-4.013, 5.676, -2.007], [0.0, 5.676, -2.007], [0.0, 9.932, 0.0], [0.0, 4.257, 0.0], [-2.007, 8.514, 0.0], [-2.007, 2.838, 0.0], [-2.007, 7.095, 2.007], [2.007, 7.095, 2.007], [-4.013, 5.676, 2.007], [0.0, 5.676, 2.007], [0.0, 9.932, 4.013], [0.0, 4.257, 4.013], [-2.007, 8.514, 4.013], [-2.007, 2.838, 4.013], [-2.007, 7.095, 6.02], [2.007, 7.095, 6.02], [-4.013, 5.676, 6.02], [0.0, 5.676, 6.02], [-0.024, 9.912, 7.998], [0.022, 4.238, 8.0], [2.005, 8.543, 8.034], [-2.009, 8.46, 8.102], [-0.031, 11.362, 9.949], [0.028, 5.685, 9.954], [2.005, 7.179, 10.073], [-2.008, 7.034, 10.183], [-0.764, 10.334, 12.03], [0.774, 4.657, 12.032], [2.007, 7.942, 12.538], [-2.005, 7.21, 12.708], [-0.009, 3.155, 13.765], [0.008, 8.828, 13.764], [0.006, 6.094, 13.853], [-0.004, 0.42, 13.854], [-2.006, 4.659, 15.157], [2.008, 4.664, 15.238], [2.008, 7.477, 15.305], [-2.004, 7.533, 15.336], [-0.006, 3.25, 16.664], [0.01, 8.925, 16.664], [-0.004, 6.068, 16.69], [0.007, 0.392, 16.69], [-2.004, 4.656, 18.072], [2.008, 4.656, 18.085], [2.008, 7.497, 18.09], [-2.005, 7.496, 18.11], [-0.0, 3.245, 19.533], [0.002, 8.921, 19.529], [0.001, 0.397, 19.539], [0.003, 6.07, 19.548], [2.013, 7.5, 20.99], [-2.007, 7.499, 20.994], [2.005, 4.657, 20.961], [-2.0, 4.658, 20.952]]}, "structure_relaxed_in_r2scan": {"lattice_angstrom": [[4.013, 5.676, 0.0], [-4.013, 5.676, 0.0], [2.008, 0.985, 40.526]], "species": ["Pt", "Pt", "Pt", "Pt", "Zr", "Zr", "Pt", "Pt", "Ge", "Pt", "Ge", "Pt", "Pt", "Ge", "Ge", "Ge", "Ge", "Ge", "Ge", "Ge", "Ge", "Ge", "Ge", "Ge", "Ge", "Ge", "Ge", "Ge", "Ge", "Ge", "Ge", "Ge", "Ge", "Ge", "Ge", "Ge", "Ge", "Ge", "Ge", "Ge", "Ge", "Ge", "Ge", "Ge", "Ge", "Ge", "Ge", "Ge", "Ge", "Ge", "Ge", "Ge", "Ge", "Ge", "Ge", "Ge", "Ge", "Ge", "Ge", "Ge", "Ge", "Ge", "Ge", "Ge", "Ge", "Ge", "Ge", "Pt", "Pt", "Pt", "Pt", "Zr", "Zr", "Pt", "Pt", "Pt", "Pt", "Pt", "Pt", "Pt", "Pt", "Zr", "Zr", "Pt", "Pt", "Pt", "Pt", "Pt", "Pt", "Zr", "Zr"], "cartesian_positions_angstrom": [[2.008, 5.14, -18.216], [-2.005, 7.939, -18.192], [-2.003, 5.114, -18.161], [2.009, 7.89, -18.132], [0.027, 0.83, -16.647], [-0.023, 6.506, -16.649], [0.043, 9.342, -16.75], [-0.038, 3.666, -16.75], [-2.003, 8.402, -15.626], [2.009, 5.097, -15.415], [-2.005, 4.346, -15.384], [2.009, 7.696, -14.46], [-2.005, 6.529, -14.15], [0.348, 5.934, -13.737], [3.669, 5.932, -13.735], [-2.004, 2.997, -12.208], [-2.005, 8.183, -12.185], [0.165, 4.196, -11.976], [-0.161, 9.87, -11.975], [2.008, 7.177, -10.122], [-2.005, 6.999, -10.033], [0.057, 5.66, -9.99], [3.96, 5.66, -9.989], [2.007, 8.519, -8.054], [-2.006, 8.467, -8.041], [0.024, 4.244, -8.003], [-0.022, 9.919, -8.003], [-2.007, 7.095, -6.02], [2.007, 7.095, -6.02], [-4.013, 5.676, -6.02], [0.0, 5.676, -6.02], [0.0, 9.932, -4.013], [0.0, 4.257, -4.013], [-2.007, 8.514, -4.013], [-2.007, 2.838, -4.013], [-2.007, 7.095, -2.007], [2.007, 7.095, -2.007], [-4.013, 5.676, -2.007], [0.0, 5.676, -2.007], [0.0, 9.932, 0.0], [0.0, 4.257, 0.0], [-2.007, 8.514, 0.0], [-2.007, 2.838, 0.0], [-2.007, 7.095, 2.007], [2.007, 7.095, 2.007], [-4.013, 5.676, 2.007], [0.0, 5.676, 2.007], [0.0, 9.932, 4.013], [0.0, 4.257, 4.013], [-2.007, 8.514, 4.013], [-2.007, 2.838, 4.013], [-2.007, 7.095, 6.02], [2.007, 7.095, 6.02], [-4.013, 5.676, 6.02], [0.0, 5.676, 6.02], [-0.02, 9.912, 7.981], [0.021, 4.236, 7.982], [2.007, 8.548, 8.024], [-2.006, 8.47, 8.082], [-0.021, 11.353, 9.931], [0.024, 5.677, 9.933], [2.008, 7.157, 10.047], [-2.005, 7.036, 10.156], [-0.759, 10.337, 12.012], [0.765, 4.66, 12.012], [2.008, 7.916, 12.516], [-2.005, 7.271, 12.668], [-0.027, 3.16, 13.752], [0.031, 8.836, 13.754], [-0.003, 6.103, 13.838], [0.01, 0.427, 13.839], [-2.004, 4.666, 15.146], [2.009, 4.671, 15.214], [2.01, 7.494, 15.31], [-2.004, 7.521, 15.328], [-0.001, 3.264, 16.665], [0.007, 8.939, 16.667], [-0.002, 6.08, 16.684], [0.008, 0.404, 16.684], [-2.0, 4.665, 18.072], [2.006, 4.666, 18.073], [2.009, 7.508, 18.073], [-2.002, 7.51, 18.086], [0.002, 3.242, 19.521], [0.004, 8.932, 19.512], [0.002, 0.414, 19.516], [0.004, 6.083, 19.523], [1.997, 7.512, 20.973], [-1.991, 7.512, 20.976], [2.003, 4.668, 20.937], [-1.998, 4.67, 20.931]]}}, {"contact_face": "(110)", "contact_strains_percent": [-0.2, -0.2], "area_angstrom2": 68.3, "formula": "Ge78Pt40Zr12", "electron_barrier_eV": 0.63, "hole_barrier_eV": 0.02, "interface_energy_J_per_m2": 0.84, "rough_electron_barriers_at_the_semiconductors_upper_and_lower_faces_from_the_field_in_its_middle_eV": [0.53, 0.74], "k_mesh": [4, 4, 1], "largest_force_eV_per_angstrom": 0.07, "relaxation_settled": true, "thickest_mixed_layer_angstrom": 1.7, "contact_atoms": 52, "contact_atoms_over_3.6_angstrom_from_the_semiconductors": 25, "structure_from_the_learned_potential": {"lattice_angstrom": [[4.013, 5.676, 0.0], [-8.027, 5.676, 0.0], [2.993, 0.802, 38.608]], "species": ["Pt", "Pt", "Pt", "Pt", "Pt", "Pt", "Pt", "Zr", "Pt", "Zr", "Pt", "Zr", "Ge", "Ge", "Pt", "Pt", "Ge", "Pt", "Pt", "Pt", "Ge", "Ge", "Ge", "Ge", "Ge", "Ge", "Ge", "Ge", "Ge", "Ge", "Ge", "Ge", "Ge", "Ge", "Ge", "Ge", "Ge", "Ge", "Ge", "Ge", "Ge", "Ge", "Ge", "Ge", "Ge", "Ge", "Ge", "Ge", "Ge", "Ge", "Ge", "Ge", "Ge", "Ge", "Ge", "Ge", "Ge", "Ge", "Ge", "Ge", "Ge", "Ge", "Ge", "Ge", "Ge", "Ge", "Ge", "Ge", "Ge", "Ge", "Ge", "Ge", "Ge", "Ge", "Ge", "Ge", "Ge", "Ge", "Ge", "Ge", "Ge", "Ge", "Ge", "Ge", "Ge", "Ge", "Ge", "Ge", "Ge", "Ge", "Ge", "Ge", "Ge", "Ge", "Ge", "Pt", "Pt", "Pt", "Pt", "Pt", "Zr", "Zr", "Zr", "Pt", "Pt", "Pt", "Pt", "Pt", "Pt", "Pt", "Pt", "Pt", "Pt", "Pt", "Pt", "Zr", "Zr", "Zr", "Pt", "Pt", "Pt", "Pt", "Pt", "Pt", "Pt", "Pt", "Pt", "Zr", "Zr", "Zr"], "cartesian_positions_angstrom": [[-3.148, 5.677, -16.408], [-0.374, 6.624, -16.4], [-5.762, 4.752, -16.404], [0.902, 2.814, -16.381], [-4.473, 9.415, -16.389], [-1.805, 1.887, -16.362], [-2.439, 8.081, -15.034], [1.555, 5.072, -14.982], [0.221, 0.428, -15.017], [-3.799, 3.367, -14.913], [-1.169, 4.224, -14.948], [-5.14, 7.116, -14.844], [-2.648, 5.934, -13.809], [-2.606, 10.08, -13.613], [-0.347, 6.67, -13.568], [0.732, 2.748, -13.521], [-1.224, 1.121, -13.088], [-4.83, 10.052, -12.503], [-4.483, 5.088, -12.497], [-2.289, 3.065, -12.247], [-0.141, 4.579, -12.107], [-5.431, 7.698, -12.061], [-0.753, 8.386, -11.826], [3.843, 5.548, -10.317], [-2.013, 1.596, -10.146], [-3.951, 5.664, -10.106], [-1.923, 7.152, -9.964], [0.068, 5.705, -9.91], [-6.096, 6.882, -9.902], [-4.067, 9.967, -8.121], [-3.958, 4.275, -8.049], [-6.028, 8.476, -8.03], [-1.986, 2.832, -8.022], [0.021, 4.225, -7.987], [-2.006, 8.588, -8.004], [-2.007, 7.095, -6.02], [-6.02, 7.095, -6.02], [2.007, 7.095, -6.02], [-4.013, 5.676, -6.02], [-8.027, 5.676, -6.02], [0.0, 5.676, -6.02], [-4.013, 4.257, -4.013], [-4.013, 9.932, -4.013], [0.0, 4.257, -4.013], [-2.007, 8.514, -4.013], [-6.02, 8.514, -4.013], [-2.007, 2.838, -4.013], [-2.007, 7.095, -2.007], [-6.02, 7.095, -2.007], [2.007, 7.095, -2.007], [-4.013, 5.676, -2.007], [-8.027, 5.676, -2.007], [0.0, 5.676, -2.007], [-4.013, 4.257, 0.0], [-4.013, 9.932, 0.0], [0.0, 4.257, 0.0], [-2.007, 8.514, 0.0], [-6.02, 8.514, 0.0], [-2.007, 2.838, 0.0], [-2.007, 7.095, 2.007], [-6.02, 7.095, 2.007], [2.007, 7.095, 2.007], [-4.013, 5.676, 2.007], [-8.027, 5.676, 2.007], [0.0, 5.676, 2.007], [-4.013, 4.257, 4.013], [-4.013, 9.932, 4.013], [0.0, 4.257, 4.013], [-2.007, 8.514, 4.013], [-6.02, 8.514, 4.013], [-2.007, 2.838, 4.013], [-2.007, 7.095, 6.02], [-6.02, 7.095, 6.02], [2.007, 7.095, 6.02], [-4.013, 5.676, 6.02], [-8.027, 5.676, 6.02], [0.0, 5.676, 6.02], [-0.035, 4.175, 7.981], [-4.024, 4.26, 8.002], [-5.975, 8.554, 8.024], [-1.997, 8.506, 8.06], [-2.06, 2.787, 8.059], [-3.964, 9.976, 8.081], [-4.011, 5.71, 9.957], [-0.094, 5.498, 10.006], [1.897, 6.953, 10.025], [0.054, 0.131, 10.058], [-5.95, 7.244, 10.089], [-1.991, 7.088, 10.08], [-3.774, 4.301, 11.951], [0.096, 4.435, 12.246], [-5.979, 8.563, 12.269], [-2.517, 2.101, 12.322], [-7.495, 5.706, 12.483], [-2.169, 7.779, 12.498], [-0.268, 2.19, 13.396], [-5.523, 4.557, 13.627], [-4.083, 9.214, 13.65], [-0.178, 6.431, 13.671], [-2.827, 5.601, 13.756], [1.894, 5.047, 14.965], [-4.861, 6.942, 14.985], [-3.396, 3.134, 15.008], [-7.473, 5.941, 15.169], [-2.076, 7.899, 15.178], [-0.804, 4.174, 15.167], [1.215, 2.708, 16.418], [-1.439, 1.724, 16.43], [-4.158, 9.271, 16.495], [-5.44, 4.565, 16.505], [-0.07, 6.498, 16.508], [-2.817, 5.546, 16.541], [-4.83, 6.948, 17.891], [1.894, 5.047, 17.871], [-3.436, 3.16, 17.895], [-7.472, 5.98, 17.92], [-0.786, 4.118, 17.91], [-2.122, 7.891, 17.94], [-5.458, 4.579, 19.346], [1.213, 2.691, 19.342], [-0.097, 6.469, 19.353], [-4.142, 9.308, 19.363], [-1.443, 1.731, 19.353], [-2.798, 5.528, 19.362], [-7.458, 5.992, 20.806], [-0.785, 4.11, 20.809], [-2.124, 7.894, 20.814], [1.884, 5.05, 20.803], [-3.453, 3.157, 20.753], [-4.814, 6.948, 20.759]]}, "structure_relaxed_in_r2scan": {"lattice_angstrom": [[4.013, 5.676, 0.0], [-8.027, 5.676, 0.0], [3.006, 0.858, 38.581]], "species": ["Pt", "Pt", "Pt", "Pt", "Pt", "Pt", "Pt", "Zr", "Pt", "Zr", "Pt", "Zr", "Ge", "Ge", "Pt", "Pt", "Ge", "Pt", "Pt", "Pt", "Ge", "Ge", "Ge", "Ge", "Ge", "Ge", "Ge", "Ge", "Ge", "Ge", "Ge", "Ge", "Ge", "Ge", "Ge", "Ge", "Ge", "Ge", "Ge", "Ge", "Ge", "Ge", "Ge", "Ge", "Ge", "Ge", "Ge", "Ge", "Ge", "Ge", "Ge", "Ge", "Ge", "Ge", "Ge", "Ge", "Ge", "Ge", "Ge", "Ge", "Ge", "Ge", "Ge", "Ge", "Ge", "Ge", "Ge", "Ge", "Ge", "Ge", "Ge", "Ge", "Ge", "Ge", "Ge", "Ge", "Ge", "Ge", "Ge", "Ge", "Ge", "Ge", "Ge", "Ge", "Ge", "Ge", "Ge", "Ge", "Ge", "Ge", "Ge", "Ge", "Ge", "Ge", "Ge", "Pt", "Pt", "Pt", "Pt", "Pt", "Zr", "Zr", "Zr", "Pt", "Pt", "Pt", "Pt", "Pt", "Pt", "Pt", "Pt", "Pt", "Pt", "Pt", "Pt", "Zr", "Zr", "Zr", "Pt", "Pt", "Pt", "Pt", "Pt", "Pt", "Pt", "Pt", "Pt", "Zr", "Zr", "Zr"], "cartesian_positions_angstrom": [[-3.127, 5.636, -16.421], [-0.39, 6.586, -16.412], [-5.776, 4.706, -16.412], [0.913, 2.781, -16.378], [-4.475, 9.375, -16.391], [-1.807, 1.832, -16.32], [-2.446, 8.045, -15.027], [1.551, 5.058, -14.959], [0.245, 0.386, -14.979], [-3.843, 3.356, -14.868], [-1.17, 4.204, -14.957], [-5.139, 7.028, -14.785], [-2.674, 5.883, -13.814], [-2.603, 10.028, -13.571], [-0.405, 6.632, -13.594], [0.774, 2.758, -13.508], [-1.216, 1.19, -13.127], [-4.836, 10.1, -12.472], [-4.481, 5.06, -12.482], [-2.24, 3.087, -12.144], [-0.066, 4.604, -12.091], [-5.412, 7.721, -12.03], [-0.723, 8.358, -11.823], [3.845, 5.55, -10.297], [-1.992, 1.581, -10.102], [-3.967, 5.64, -10.106], [-1.932, 7.133, -9.957], [0.07, 5.713, -9.889], [-6.088, 6.882, -9.88], [-4.068, 9.95, -8.107], [-3.969, 4.289, -8.034], [-6.044, 8.483, -8.015], [-2.006, 2.853, -8.004], [0.013, 4.224, -7.967], [-1.999, 8.587, -8.0], [-2.007, 7.095, -6.02], [-6.02, 7.095, -6.02], [2.007, 7.095, -6.02], [-4.013, 5.676, -6.02], [-8.027, 5.676, -6.02], [0.0, 5.676, -6.02], [-4.013, 4.257, -4.013], [-4.013, 9.932, -4.013], [0.0, 4.257, -4.013], [-2.007, 8.514, -4.013], [-6.02, 8.514, -4.013], [-2.007, 2.838, -4.013], [-2.007, 7.095, -2.007], [-6.02, 7.095, -2.007], [2.007, 7.095, -2.007], [-4.013, 5.676, -2.007], [-8.027, 5.676, -2.007], [0.0, 5.676, -2.007], [-4.013, 4.257, 0.0], [-4.013, 9.932, 0.0], [0.0, 4.257, 0.0], [-2.007, 8.514, 0.0], [-6.02, 8.514, 0.0], [-2.007, 2.838, 0.0], [-2.007, 7.095, 2.007], [-6.02, 7.095, 2.007], [2.007, 7.095, 2.007], [-4.013, 5.676, 2.007], [-8.027, 5.676, 2.007], [0.0, 5.676, 2.007], [-4.013, 4.257, 4.013], [-4.013, 9.932, 4.013], [0.0, 4.257, 4.013], [-2.007, 8.514, 4.013], [-6.02, 8.514, 4.013], [-2.007, 2.838, 4.013], [-2.007, 7.095, 6.02], [-6.02, 7.095, 6.02], [2.007, 7.095, 6.02], [-4.013, 5.676, 6.02], [-8.027, 5.676, 6.02], [0.0, 5.676, 6.02], [-0.047, 4.176, 7.973], [-4.025, 4.262, 7.992], [-5.984, 8.567, 8.011], [-1.998, 8.512, 8.038], [-2.069, 2.791, 8.037], [-3.966, 9.972, 8.061], [-4.014, 5.706, 9.954], [-0.112, 5.506, 9.987], [1.89, 6.946, 9.984], [0.045, 0.132, 10.034], [-5.953, 7.236, 10.067], [-1.998, 7.107, 10.063], [-3.783, 4.308, 11.957], [0.102, 4.398, 12.236], [-5.966, 8.589, 12.224], [-2.542, 2.109, 12.248], [-7.556, 5.678, 12.465], [-2.129, 7.794, 12.489], [-0.352, 2.162, 13.394], [-5.562, 4.573, 13.626], [-4.096, 9.194, 13.66], [-0.159, 6.425, 13.675], [-2.835, 5.631, 13.757], [1.91, 5.052, 14.948], [-4.858, 6.936, 15.02], [-3.388, 3.156, 14.995], [-7.459, 5.99, 15.164], [-2.079, 7.908, 15.187], [-0.783, 4.163, 15.157], [1.235, 2.73, 16.465], [-1.441, 1.731, 16.443], [-4.132, 9.284, 16.507], [-5.43, 4.58, 16.502], [-0.07, 6.504, 16.507], [-2.812, 5.552, 16.533], [-4.817, 6.958, 17.914], [1.904, 5.055, 17.871], [-3.426, 3.171, 17.885], [-7.464, 6.005, 17.902], [-0.775, 4.12, 17.895], [-2.108, 7.895, 17.934], [-5.458, 4.586, 19.339], [1.218, 2.705, 19.36], [-0.092, 6.469, 19.345], [-4.128, 9.322, 19.354], [-1.443, 1.736, 19.343], [-2.786, 5.533, 19.35], [-7.45, 6.001, 20.797], [-0.775, 4.12, 20.814], [-2.113, 7.897, 20.802], [1.908, 5.05, 20.797], [-3.446, 3.172, 20.74], [-4.807, 6.959, 20.773]]}}, {"contact_face": "(100)", "contact_strains_percent": [5.8, -0.2], "area_angstrom2": 68.3, "formula": "Ge77Pt45Zr12", "electron_barrier_eV": 0.37, "hole_barrier_eV": 0.28, "interface_energy_J_per_m2": 0.44, "rough_electron_barriers_at_the_semiconductors_upper_and_lower_faces_from_the_field_in_its_middle_eV": [0.26, 0.48], "k_mesh": [6, 2, 1], "largest_force_eV_per_angstrom": 0.089, "relaxation_settled": true, "thickest_mixed_layer_angstrom": 0.4, "contact_atoms": 57, "contact_atoms_over_3.6_angstrom_from_the_semiconductors": 33, "structure_from_the_learned_potential": {"lattice_angstrom": [[0.0, 5.676, 0.0], [-12.04, 0.0, 0.0], [0.983, 2.72, 39.793]], "species": ["Pt", "Pt", "Pt", "Zr", "Zr", "Zr", "Pt", "Zr", "Pt", "Pt", "Pt", "Pt", "Pt", "Pt", "Pt", "Pt", "Ge", "Ge", "Ge", "Pt", "Ge", "Ge", "Ge", "Ge", "Ge", "Ge", "Ge", "Ge", "Ge", "Ge", "Ge", "Ge", "Ge", "Ge", "Ge", "Ge", "Ge", "Ge", "Ge", "Ge", "Ge", "Ge", "Ge", "Ge", "Ge", "Ge", "Ge", "Ge", "Ge", "Ge", "Ge", "Ge", "Ge", "Ge", "Ge", "Ge", "Ge", "Ge", "Ge", "Ge", "Ge", "Ge", "Ge", "Ge", "Ge", "Ge", "Ge", "Ge", "Ge", "Ge", "Ge", "Ge", "Ge", "Ge", "Ge", "Ge", "Ge", "Ge", "Ge", "Ge", "Ge", "Ge", "Ge", "Ge", "Ge", "Ge", "Ge", "Ge", "Ge", "Ge", "Ge", "Ge", "Ge", "Ge", "Pt", "Pt", "Pt", "Pt", "Pt", "Pt", "Pt", "Pt", "Zr", "Pt", "Zr", "Zr", "Zr", "Pt", "Pt", "Pt", "Pt", "Pt", "Pt", "Pt", "Pt", "Pt", "Pt", "Pt", "Pt", "Pt", "Pt", "Pt", "Zr", "Zr", "Zr", "Zr", "Pt", "Pt", "Pt", "Pt", "Pt", "Pt", "Pt", "Pt"], "cartesian_positions_angstrom": [[-8.029, 4.882, -16.119], [-5.046, 2.043, -16.091], [-10.992, 2.041, -16.035], [-8.017, 2.047, -16.013], [-5.053, 4.925, -16.015], [-11.003, 4.917, -15.958], [-1.977, 4.873, -15.823], [-1.978, 2.037, -15.724], [-6.586, 0.622, -14.076], [-9.435, 0.619, -14.061], [-3.823, 3.474, -14.058], [-0.175, 3.46, -13.997], [-9.416, 3.467, -14.027], [-6.607, 3.469, -14.051], [-0.313, 0.619, -13.842], [-3.687, 0.625, -13.884], [-8.002, 4.895, -12.566], [-10.742, 2.033, -12.509], [-5.266, 2.045, -12.524], [-2.039, 2.489, -12.177], [-3.265, 4.713, -12.003], [-0.767, 4.7, -11.975], [-8.018, 0.06, -10.206], [-10.112, 1.416, -10.147], [-5.936, 1.432, -10.159], [-2.008, 1.531, -9.994], [-3.959, 5.693, -9.874], [-0.059, 5.69, -9.862], [-8.022, 4.308, -8.127], [-10.014, 2.827, -8.091], [-6.032, 2.827, -8.092], [-2.008, 2.853, -7.973], [-4.019, 4.217, -7.969], [-12.032, 4.211, -7.962], [-2.007, 1.419, -6.02], [-10.033, 1.419, -6.02], [-6.02, 1.419, -6.02], [0.0, 0.0, -6.02], [-8.027, 0.0, -6.02], [-4.013, 0.0, -6.02], [0.0, 4.257, -4.013], [-8.027, 4.257, -4.013], [-4.013, 4.257, -4.013], [-10.033, 2.838, -4.013], [-6.02, 2.838, -4.013], [-2.007, 2.838, -4.013], [-10.033, 1.419, -2.007], [-6.02, 1.419, -2.007], [-2.007, 1.419, -2.007], [-8.027, 0.0, -2.007], [-4.013, 0.0, -2.007], [0.0, 0.0, -2.007], [-8.027, 4.257, 0.0], [-4.013, 4.257, 0.0], [0.0, 4.257, 0.0], [-6.02, 2.838, 0.0], [-2.007, 2.838, 0.0], [-10.033, 2.838, 0.0], [-6.02, 1.419, 2.007], [-2.007, 1.419, 2.007], [-10.033, 1.419, 2.007], [-4.013, 0.0, 2.007], [0.0, 0.0, 2.007], [-8.027, 0.0, 2.007], [-4.013, 4.257, 4.013], [0.0, 4.257, 4.013], [-8.027, 4.257, 4.013], [-2.007, 2.838, 4.013], [-10.033, 2.838, 4.013], [-6.02, 2.838, 4.013], [-2.007, 1.419, 6.02], [-10.033, 1.419, 6.02], [-6.02, 1.419, 6.02], [0.0, 0.0, 6.02], [-8.027, 0.0, 6.02], [-4.013, 0.0, 6.02], [-8.019, 4.216, 7.963], [-0.009, 4.215, 7.962], [-10.034, 2.861, 8.01], [-6.004, 2.824, 8.079], [-4.016, 4.29, 8.105], [-2.027, 2.823, 8.079], [-8.042, 5.673, 9.879], [-12.02, 5.674, 9.874], [-10.031, 1.472, 10.022], [-6.06, 1.399, 10.121], [-1.971, 1.39, 10.111], [-4.019, 5.664, 10.196], [-8.804, 4.733, 11.981], [-11.242, 4.73, 11.966], [-1.43, 1.947, 12.48], [-6.612, 1.944, 12.501], [-10.033, 1.908, 12.575], [-4.031, 4.803, 12.557], [-8.248, 3.298, 13.844], [-11.834, 3.301, 13.821], [-11.824, 0.522, 13.845], [-8.258, 0.517, 13.877], [-2.627, 3.38, 14.047], [-5.421, 3.38, 14.072], [-2.62, 0.514, 14.076], [-5.426, 0.511, 14.097], [-10.062, 1.926, 15.758], [-10.054, 4.76, 15.773], [-1.032, 4.763, 15.953], [-6.998, 4.762, 15.995], [-4.013, 1.95, 16.034], [-1.018, 1.939, 16.006], [-7.019, 1.938, 16.043], [-4.003, 4.776, 16.133], [-11.509, 0.515, 17.853], [-8.638, 3.351, 17.842], [-5.518, 0.52, 17.999], [-2.46, 3.352, 17.989], [-2.456, 0.523, 17.986], [-11.506, 3.352, 17.857], [-8.635, 0.514, 17.838], [-5.513, 3.352, 18.005], [-0.961, 1.938, 19.912], [-10.08, 4.77, 19.862], [-7.102, 1.933, 19.835], [-3.963, 4.772, 19.934], [-0.972, 4.779, 19.908], [-10.078, 1.931, 19.887], [-7.114, 4.776, 19.833], [-3.945, 1.932, 19.951], [-11.569, 0.513, 21.909], [-8.572, 3.358, 21.792], [-5.56, 0.517, 21.77], [-2.415, 3.356, 21.921], [-2.421, 0.515, 21.919], [-11.573, 3.356, 21.912], [-8.576, 0.514, 21.797], [-5.57, 3.36, 21.765]]}, "structure_relaxed_in_r2scan": {"lattice_angstrom": [[0.0, 5.676, 0.0], [-12.04, 0.0, 0.0], [0.989, 2.733, 39.634]], "species": ["Pt", "Pt", "Pt", "Zr", "Zr", "Zr", "Pt", "Zr", "Pt", "Pt", "Pt", "Pt", "Pt", "Pt", "Pt", "Pt", "Ge", "Ge", "Ge", "Pt", "Ge", "Ge", "Ge", "Ge", "Ge", "Ge", "Ge", "Ge", "Ge", "Ge", "Ge", "Ge", "Ge", "Ge", "Ge", "Ge", "Ge", "Ge", "Ge", "Ge", "Ge", "Ge", "Ge", "Ge", "Ge", "Ge", "Ge", "Ge", "Ge", "Ge", "Ge", "Ge", "Ge", "Ge", "Ge", "Ge", "Ge", "Ge", "Ge", "Ge", "Ge", "Ge", "Ge", "Ge", "Ge", "Ge", "Ge", "Ge", "Ge", "Ge", "Ge", "Ge", "Ge", "Ge", "Ge", "Ge", "Ge", "Ge", "Ge", "Ge", "Ge", "Ge", "Ge", "Ge", "Ge", "Ge", "Ge", "Ge", "Ge", "Ge", "Ge", "Ge", "Ge", "Ge", "Pt", "Pt", "Pt", "Pt", "Pt", "Pt", "Pt", "Pt", "Zr", "Pt", "Zr", "Zr", "Zr", "Pt", "Pt", "Pt", "Pt", "Pt", "Pt", "Pt", "Pt", "Pt", "Pt", "Pt", "Pt", "Pt", "Pt", "Pt", "Zr", "Zr", "Zr", "Zr", "Pt", "Pt", "Pt", "Pt", "Pt", "Pt", "Pt", "Pt"], "cartesian_positions_angstrom": [[-8.033, 4.869, -16.083], [-5.054, 2.036, -16.04], [-10.992, 2.033, -15.982], [-8.022, 2.041, -15.984], [-5.07, 4.907, -15.96], [-10.986, 4.904, -15.902], [-1.973, 4.886, -15.767], [-1.976, 2.042, -15.562], [-6.611, 0.627, -14.094], [-9.414, 0.626, -14.069], [-3.866, 3.459, -14.015], [-0.123, 3.449, -13.956], [-9.402, 3.464, -14.06], [-6.621, 3.468, -14.085], [-0.231, 0.62, -13.808], [-3.766, 0.623, -13.855], [-8.004, 4.882, -12.581], [-10.667, 2.041, -12.482], [-5.347, 2.046, -12.509], [-2.026, 2.499, -12.22], [-3.288, 4.714, -12.001], [-0.73, 4.699, -11.965], [-8.014, 0.041, -10.205], [-10.102, 1.408, -10.118], [-5.938, 1.424, -10.134], [-2.008, 1.536, -10.009], [-3.959, 5.696, -9.869], [-0.057, 5.699, -9.851], [-8.021, 4.3, -8.12], [-10.011, 2.836, -8.079], [-6.034, 2.834, -8.082], [-2.008, 2.848, -7.98], [-4.018, 4.216, -7.963], [-12.034, 4.211, -7.956], [-2.007, 1.419, -6.02], [-10.033, 1.419, -6.02], [-6.02, 1.419, -6.02], [0.0, 0.0, -6.02], [-8.027, 0.0, -6.02], [-4.013, 0.0, -6.02], [0.0, 4.257, -4.013], [-8.027, 4.257, -4.013], [-4.013, 4.257, -4.013], [-10.033, 2.838, -4.013], [-6.02, 2.838, -4.013], [-2.007, 2.838, -4.013], [-10.033, 1.419, -2.007], [-6.02, 1.419, -2.007], [-2.007, 1.419, -2.007], [-8.027, 0.0, -2.007], [-4.013, 0.0, -2.007], [0.0, 0.0, -2.007], [-8.027, 4.257, 0.0], [-4.013, 4.257, 0.0], [0.0, 4.257, 0.0], [-6.02, 2.838, 0.0], [-2.007, 2.838, 0.0], [-10.033, 2.838, 0.0], [-6.02, 1.419, 2.007], [-2.007, 1.419, 2.007], [-10.033, 1.419, 2.007], [-4.013, 0.0, 2.007], [0.0, 0.0, 2.007], [-8.027, 0.0, 2.007], [-4.013, 4.257, 4.013], [0.0, 4.257, 4.013], [-8.027, 4.257, 4.013], [-2.007, 2.838, 4.013], [-10.033, 2.838, 4.013], [-6.02, 2.838, 4.013], [-2.007, 1.419, 6.02], [-10.033, 1.419, 6.02], [-6.02, 1.419, 6.02], [0.0, 0.0, 6.02], [-8.027, 0.0, 6.02], [-4.013, 0.0, 6.02], [-8.019, 4.22, 7.966], [-0.004, 4.216, 7.963], [-10.03, 2.855, 8.016], [-6.004, 2.828, 8.083], [-4.015, 4.284, 8.108], [-2.023, 2.829, 8.081], [-8.051, 5.669, 9.89], [-12.006, 5.671, 9.88], [-10.027, 1.471, 10.039], [-6.074, 1.394, 10.125], [-1.954, 1.384, 10.114], [-4.018, 5.66, 10.208], [-8.832, 4.736, 11.983], [-11.22, 4.734, 11.965], [-1.448, 1.951, 12.5], [-6.591, 1.952, 12.522], [-10.027, 1.895, 12.578], [-4.027, 4.798, 12.597], [-8.224, 3.307, 13.843], [-11.849, 3.305, 13.811], [-11.849, 0.519, 13.852], [-8.225, 0.52, 13.884], [-2.623, 3.377, 14.084], [-5.418, 3.379, 14.109], [-2.621, 0.516, 14.101], [-5.42, 0.514, 14.125], [-10.059, 1.916, 15.724], [-10.057, 4.753, 15.749], [-1.028, 4.77, 15.929], [-6.996, 4.771, 15.979], [-4.012, 1.942, 16.032], [-1.031, 1.942, 15.978], [-6.999, 1.941, 16.025], [-4.003, 4.773, 16.102], [-11.512, 0.522, 17.808], [-8.639, 3.345, 17.801], [-5.504, 0.52, 17.976], [-2.456, 3.356, 17.953], [-2.457, 0.518, 17.948], [-11.512, 3.348, 17.813], [-8.639, 0.524, 17.796], [-5.505, 3.352, 17.98], [-0.954, 1.938, 19.852], [-10.092, 4.773, 19.797], [-7.115, 1.933, 19.766], [-3.942, 4.773, 19.878], [-0.966, 4.777, 19.863], [-10.094, 1.936, 19.834], [-7.116, 4.771, 19.776], [-3.919, 1.936, 19.904], [-11.572, 0.51, 21.836], [-8.577, 3.358, 21.695], [-5.554, 0.513, 21.659], [-2.407, 3.366, 21.842], [-2.408, 0.507, 21.846], [-11.571, 3.362, 21.832], [-8.586, 0.512, 21.693], [-5.563, 3.359, 21.661]]}}], "notes_on_the_results": {"notes": ["at electron barriers under 0.28 eV the Fermi level is inside r²SCAN's own conduction band, whose electrons may hold the barrier up", "at hole barriers under 0.02 eV the Fermi level is inside r²SCAN's own valence band, whose holes may hold the barrier up", "in 1 of its 3 cells the two crystals have mixed, so the interface isn't abrupt: the barrier there is that of the mixed layer found, and not of the contact's own crystal and face, and the interface energy includes the heat of that reaction, as far as this thin cell and short search let it go", "the search could add or remove atoms at the chemical potentials given, as if from a reservoir, and the interface energy includes what that gained; had the two crystals been their only source, with pure elements left over, the same cells would give 1.11 J/m², or less if those elements reacted in turn"]}, "run_times": ["structure search with the learned potential PET-MAD, 3 runs (91 to 134 atoms): 470 to 806 s each on 16 vCPUs (AMD EPYC).", "r²SCAN relaxation in our DFT code, 3 runs (91 to 134 atoms): 111 to 306 s each on 16 vCPUs (AMD EPYC, Intel Xeon).", "r²SCAN single point in our DFT code (91 atoms): 355 s on 16 vCPUs (AMD EPYC).", "r²SCAN single point in our DFT code, 2 runs (130 to 134 atoms): 245 to 283 s each on 16 vCPUs (AMD EPYC)."]}